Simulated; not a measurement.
{"formula": "BiVO4", "space_group": "I4_1/a", "property": "the electronic and static permittivities, Born charges and optical vibrations at Γ", "method": {"name": "the dielectric response, starting from the crystal as relaxed in HSE06", "program": "our DFT code", "run_in": "HSE06", "by_quantity": ["birefringence: HSE06, of the electrons alone, at long wavelengths; in size", "refractive index: HSE06, of the electrons alone, at long wavelengths"], "in_general": "Perturbation theory gives the electronic permittivity and, except in most magnets, the Born charges. Where it can't take the ground state's functional, another stands in. Harmonic vibrations give the ions' part. Against measurements, r²SCAN's electronic permittivity was typically 5% off (HSE06's 2%), at worst 31% high or 66% low, and the top frequency 3%. Across 120 crystals, r²SCAN's static permittivity was typically 4% off below 20, and 21% above. Our DFT code gives the electrons' response and force constants. A repeat uses VASP. Our own scripts take slopes where runs give only forces or Berry phases, impose symmetry and sum rules, find the modes, and apply Gonze and Lee's formulas.", "caveats": ["Our DFT code calculated the response to a field and the vibrations at Γ by perturbation theory in HSE06, for the relaxed crystal. The force constants come from a coarser k-mesh than usual, and are corrected by the change that r²SCAN shows between the two. The field's k-mesh was a little too coarse. So the response is corrected by two thirds of the change that r²SCAN shows from that mesh to a converged one, since HSE06's electronic permittivity changed by about that share in our tests.", "Those differ slightly, which adds to the error of any difference between the runs, and can by itself fail a check."]}, "caution": "Some of these results are doubtful; see the notes after them.", "structure": {"origin_choice": 2, "cell": {"a": 5.109, "c": 11.635}, "sites": [["Bi", "4a", 0, 0.25, 0.125], ["V", "4b", 0, 0.25, 0.625], ["O", "16f", 0.1373, -0.0016, 0.2971]], "relaxed_in": "HSE06", "starting_structure": "a calculated one from the Materials Project"}, "values": {"electronic_permittivity": 5.88, "static_permittivity": null, "refractive_index": 2.425, "birefringence": 0.17, "lowest_optical_vibration_at_Γ_in_cm⁻¹": -8, "highest_vibration_at_Γ_without_the_longitudinal_shift_in_cm⁻¹": 857, "highest_vibration_at_Γ_with_the_longitudinal_shift_in_cm⁻¹": 916}, "notes_on_the_results": {"notes": ["Our DFT code calculated the response to a field and the vibrations at Γ by perturbation theory in HSE06, for the relaxed crystal. The force constants come from a coarser k-mesh than usual, and are corrected by the change that r²SCAN shows between the two. The field's k-mesh was a little too coarse. So the response is corrected by two thirds of the change that r²SCAN shows from that mesh to a converged one, since HSE06's electronic permittivity changed by about that share in our tests. Uncorrected, its mean is 5.81.", "Electronic permittivity ε∞, with the ions held: 6.15 in the plane of a and b and 5.34 along c, with a mean of 5.88. Well below the gap and above the vibrations, the mean gives a refractive index of 2.425, and the birefringence is 0.170, with the lower index for a field along c.", "Born charges in e, as means over directions: Bi +5.81, V +5.20 (principal values +4.10, +5.75 and +5.75), O −2.75 (principal values −5.10, −2.22 and −0.94).", "The static permittivity is too unsure to count as a result. It rests on a polar vibration so soft, at 34 cm⁻¹, that a small error in the forces would change it by more than a fifth. As calculated, the static permittivity would be 119 in the plane of a and b and 293 along c, with a mean of 177.", "Optical vibrations at Γ, without the longitudinal shift, run from 8i to 857 cm⁻¹, and number 33. The lowest one's kinetic energy is 74% Bi and 16% O, and the highest one's 100% O. With the field that a long polar wave brings, the highest frequency in any direction is 916 cm⁻¹, and that vibration's kinetic energy is 67% O and 33% V."], "on_the_method": {"caveats": ["The static permittivity is too unsure to count as a result. It rests on a polar vibration so soft, at 34 cm⁻¹, that a small error in the forces would change it by more than a fifth."]}}, "run_times": {"this_calculation": ["Our DFT code, HSE06 DFPT Γ-point phonons with their ground state (12 atoms, 32 k-points): 1.9 min on 16 vCPUs (AMD EPYC).", "Our DFT code, r²SCAN DFPT Γ-point phonons with their ground state, 2 runs (12 atoms): 9 s (32 k-points) and 20 s (128 k-points) on 16 vCPUs (Intel Xeon).", "Our DFT code, HSE06 single point (12 atoms, 32 k-points): 10 s on 16 vCPUs (Intel Xeon).", "Our DFT code, HSE06 DFPT permittivity and Born charges with their ground state (12 atoms, 32 k-points): 3.9 min on 16 vCPUs (AMD EPYC).", "Our DFT code, r²SCAN DFPT permittivity and Born charges with their ground state (12 atoms, 32 k-points): 38 s on 4 vCPUs (AMD EPYC).", "Our DFT code, r²SCAN DFPT permittivity and Born charges with their ground state (12 atoms, 128 k-points, 128-point k-mesh for the density and further k-points of its own for the field's response): 17 s on 16 vCPUs (Intel Xeon).", "Together these used 1.8 vCPU-hours."]}}